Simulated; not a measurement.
{"formula": "Y2Ni3Al9", "space_group": "C2/c", "property": "orbital make-up of the electronic states", "method": {"name": "r²SCAN, with Löwdin's projections of the states", "program": "our DFT code", "known_error": "In our tests on 61 crystals, our DFT code and VASP agreed within 0.05 eV on a centre and 1 point on a share nine times in ten, but another choice of orbitals often changes a share by 10 to 60% of itself, and typically moves a centre by 0.1 eV, or by 0.3 for an early metal's d and 0.7 for a metal's p."}, "notes": ["Our DFT code projects the states on free atoms' orbitals, made orthogonal by Löwdin's method, and our own script averages over energy, so counts and shares are approximate.", "A shell's centre is the mean energy of the middle 80% of its filled states, over all its element's atoms, and its marks are the means around their 10% and 90% points. Its count includes its share of the bonds, so a formally empty shell has one too.", "Energies are from the Fermi level, and states are counted down to −12 eV, or −17 for Y 4d and Al 3p. A shell may have gaps between its marks, so its centre is a mean and needn't be a level. Weight in a distant band can pull a mark far out, and the centre too.", "Densities of states are of both spins, and are converged to about 5%, except beside narrow peaks and in dips. Those at the Fermi level are averaged over about 0.1 eV, so beside a steep edge they take in its tail.", "The rest of the states lies in shells that aren't named, such as most elements' outer s, or in no orbital, as between the atoms. Most metals' empty p shells aren't projected on, so their neighbours' counts and shares take in part of that weight.", "The d shell of Y is wide enough to take in part of the neighbours' states, so its weight in the filled states and at the Fermi level can be too high."], "structure": {"cell": {"a": 12.895, "b": 7.388, "c": 10.183, "beta": 114.87}, "sites": [["Y", "8f", 0.1698, 0.0842, 0.25], ["Ni", "4c", 0.25, 0.25, 0], ["Ni", "8f", 0.0855, 0.2437, 0.5007], ["Al", "4e", 0, 0.3675, 0.25], ["Al", "8f", 0.06, 0.0811, 0.9293], ["Al", "8f", 0.0991, 0.4145, 0.0459], ["Al", "8f", 0.1051, 0.3136, 0.7475], ["Al", "8f", 0.2268, 0.4167, 0.4315]], "relaxed_in": "r²SCAN", "starting_structure": "a calculated one from the Alexandria database"}, "values": {"filled_shells": {"Y 4d": {"electrons_per_atom": 2.6, "centre_eV": -2.93, "lower_mark_eV": -6.5, "upper_mark_eV": -0.7}, "Ni 3d": {"electrons_per_atom": 8.9, "centre_eV": -2.95, "lower_mark_eV": -4.1, "upper_mark_eV": -1.9}, "Al 3p": {"electrons_per_atom": 2.2, "centre_eV": -4.2, "lower_mark_eV": -8.3, "upper_mark_eV": -1.5}}, "states_at_the_fermi_level_per_eV_per_atom": 0.43, "mean_states_per_eV_per_atom_in_ranges_from_the_fermi_level": {"−1.5 to 0 eV": 0.23, "−0.3 to 0 eV": 0.25, "0 to 0.3 eV": 0.5, "0 to 1.5 eV": 0.49}, "shares_at_the_fermi_level_percent": {"Y 4d": 34, "Al 3p": 29, "Ni 3d": 25, "the rest": 11}, "states_at_the_fermi_level_per_eV_per_atom_of_its_element": {"Y 4d": 1.04, "Ni 3d": 0.5, "Al 3p": 0.2}}, "ground_state": {"method": "r²SCAN", "program": "our DFT code", "energy_above_hull_meV_per_atom": 14, "magnetic_order": "none"}, "notes_on_the_results": {"notes": ["Within 1.5 eV of the Fermi level the density of states, per eV and atom and averaged over about 0.1 eV, is highest (0.55) at +0.95 eV. Within 1.5 eV of the Fermi level it is lowest (0.057) at −0.45 eV."]}, "run_times": {"this_property": ["Our DFT code, r²SCAN single point with density of states (28 atoms, 6×6×6 k-mesh, 12×12×12 k-mesh for the density of states): 3.4 min on 16 vCPUs (AMD EPYC)."]}}